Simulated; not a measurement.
{"material": "amorphous Al₀.₈Zn₀.₂O₁.₄ on GaN", "family": "amorphous insulators on GaN and silicon carbide", "design": {"channel": "GaN", "host": "Al", "guest": "Zn", "share": 0.2, "nitrogen": 0}, "what": "one periodic stack of amorphous Al₀.₈Zn₀.₂O₁.₄ and GaN(0001), with two interfaces", "formula": "Al44Ga120Zn11H18N120O86", "method": "Quenched from the melt with the learned potential PET-MAD, and partly relaxed in r²SCAN with the channel's inner planes held. The barriers use this stack's line-up, HSE06 edges for the channel, and dielectric-dependent PBE0 edges for the vibrating glass. The channel is two mirrored halves, whose backs are capped with hydrogen and face each other across a gap.", "check_against_measurements": {"summary": "Barriers for holes were compared with 18 photoemission values from three groups, mostly of simple oxides on GaN. A change of insulator within one group's values was 0.63 eV off, against 1.03 eV for predicting no change, but among the metal oxides alone it was hardly better than predicting no change. Barriers for electrons failed the same check (1.6 eV off, no better than no change), and oxynitrides, the interface's own dipole and the other properties are unchecked.", "properties": {"barrier for holes": {"bar": "missed, with an error in a change of 0.63 eV, where 0.5 was allowed and predicting no change gives 1.03", "least_change_taken_as_resolved": "0.65 eV"}}, "failed": {"barrier for electrons": "an error in a change of 1.63 eV, against a bar of 0.50 and 1.60 for predicting no change"}}, "known_limit": "Against 12 measured cases on GaN and SiC, ten of this method's conduction edges were within about 0.8 eV, as often high as low. MgO's was about 3 eV too low, and that of an oxide of Al and Ti 1.5 eV too high. So a change in the barrier for electrons between insulators was no better than predicting none.", "caveats": ["By our own rule, a cell is partly crystallised if its cations' strongest Bragg peak is over half a perfect crystal's. Glassy ones have 0.15 to 0.4 of it, and some lie between.", "The hybrid's gaps of these glasses can miss those of real films by about 2 eV either way. Silica's is 9.9 eV against a measured 8.9 (Afanas'ev and Stesmans, 2000), and MgO's barriers on GaN are 2.3 eV for holes and 0.1 for electrons, against a measured 1.2 and 2.8 (Supardan and colleagues, 2019)."], "against_photoemission": "This very pair wasn't compared. In the check's Al₂O₃ on GaN, the insulator's conduction edge over the channel's valence edge is 0.13 eV above the median of 3 series of measurements (whose values span 0.8 eV), and the barrier for holes is within 0.1 eV of the median of 2 series of measurements (whose values span 0.8 eV). This design may miss by another amount.", "quench_ps": 13.8, "partly_crystallised": false, "strongest_bragg_peak_of_the_cations": 0.255, "barriers_ev": {"electrons": 1.649, "holes": 1.651}, "r2scan_gap_at_one_k_point_ev": 2.415, "largest_force_left_ev_angstrom": 0.026, "structure_from_learned_potential": {"lattice_angstrom": [[9.567, 5.524, 0.0], [-9.567, 5.524, 0.0], [0.0, 0.0, 47.242]], "sites_fractional": [["Ga", 0.0016, 0.502, 0.5958], ["Ga", 0.1643, 0.8346, 0.592], ["Ga", 0.0006, 0.9985, 0.5922], ["Ga", 0.1687, 0.3347, 0.5928], ["Ga", 0.3362, 0.6743, 0.5938], ["Ga", 0.3355, 0.1698, 0.5952], ["Ga", 0.4985, 0.5065, 0.5924], ["Ga", 0.6726, 0.839, 0.593], ["Ga", 0.4972, 0.0016, 0.5968], ["Ga", 0.666, 0.3393, 0.5954], ["Ga", 0.8321, 0.6667, 0.5887], ["Ga", 0.8348, 0.1634, 0.5944], ["N", 0.167, 0.6671, 0.5806], ["N", 0.3336, 0.0028, 0.5807], ["N", 0.1687, 0.167, 0.5805], ["N", 0.332, 0.5052, 0.5803], ["N", 0.5046, 0.841, 0.5805], ["N", 0.4972, 0.337, 0.5803], ["N", 0.6653, 0.6704, 0.5784], ["N", 0.8362, 0.0016, 0.5792], ["N", 0.6665, 0.1685, 0.5832], ["N", 0.8361, 0.4986, 0.5799], ["N", 0.0004, 0.8342, 0.5782], ["N", 0.9992, 0.3339, 0.5807], ["Ga", 0.1662, 0.6658, 0.5391], ["Ga", 0.3341, 0.001, 0.5393], ["Ga", 0.1676, 0.1667, 0.5391], ["Ga", 0.3332, 0.5009, 0.5388], ["Ga", 0.5007, 0.835, 0.5393], ["Ga", 0.4995, 0.3334, 0.5392], ["Ga", 0.6658, 0.6673, 0.5378], ["Ga", 0.8335, 0.0002, 0.5384], ["Ga", 0.6663, 0.1666, 0.5403], ["Ga", 0.8339, 0.4983, 0.5388], ["Ga", 0.0007, 0.834, 0.5376], ["Ga", 0.9995, 0.3335, 0.5394], ["N", 0.0, 0.5, 0.5254], ["N", 0.1667, 0.8333, 0.5254], ["N", 0.0, 0.0, 0.5254], ["N", 0.1667, 0.3333, 0.5254], ["N", 0.3333, 0.6667, 0.5254], ["N", 0.3333, 0.1667, 0.5254], ["N", 0.5, 0.5, 0.5254], ["N", 0.6667, 0.8333, 0.5254], ["N", 0.5, 0.0, 0.5254], ["N", 0.6667, 0.3333, 0.5254], ["N", 0.8333, 0.6667, 0.5254], ["N", 0.8333, 0.1667, 0.5254], ["Ga", 0.0, 0.5, 0.484], ["Ga", 0.1667, 0.8333, 0.484], ["Ga", 0.0, 0.0, 0.484], ["Ga", 0.1667, 0.3333, 0.484], ["Ga", 0.3333, 0.6667, 0.484], ["Ga", 0.3333, 0.1667, 0.484], ["Ga", 0.5, 0.5, 0.484], ["Ga", 0.6667, 0.8333, 0.484], ["Ga", 0.5, 0.0, 0.484], ["Ga", 0.6667, 0.3333, 0.484], ["Ga", 0.8333, 0.6667, 0.484], ["Ga", 0.8333, 0.1667, 0.484], ["N", 0.1667, 0.6667, 0.4704], ["N", 0.3333, 1.0, 0.4704], ["N", 0.1667, 0.1667, 0.4704], ["N", 0.3333, 0.5, 0.4704], ["N", 0.5, 0.8333, 0.4704], ["N", 0.5, 0.3333, 0.4704], ["N", 0.6667, 0.6667, 0.4704], ["N", 0.8333, 1.0, 0.4704], ["N", 0.6667, 0.1667, 0.4704], ["N", 0.8333, 0.5, 0.4704], ["N", 0.0, 0.8333, 0.4704], ["N", 1.0, 0.3333, 0.4704], ["Ga", 0.1667, 0.6667, 0.429], ["Ga", 0.3333, 1.0, 0.429], ["Ga", 0.1667, 0.1667, 0.429], ["Ga", 0.3333, 0.5, 0.429], ["Ga", 0.5, 0.8333, 0.429], ["Ga", 0.5, 0.3333, 0.429], ["Ga", 0.6667, 0.6667, 0.429], ["Ga", 0.8333, 1.0, 0.429], ["Ga", 0.6667, 0.1667, 0.429], ["Ga", 0.8333, 0.5, 0.429], ["Ga", 0.0, 0.8333, 0.429], ["Ga", 1.0, 0.3333, 0.429], ["N", 0.0, 0.5, 0.4154], ["N", 0.1667, 0.8333, 0.4154], ["N", 0.0, 0.0, 0.4154], ["N", 0.1667, 0.3333, 0.4154], ["N", 0.3333, 0.6667, 0.4154], ["N", 0.3333, 0.1667, 0.4154], ["N", 0.5, 0.5, 0.4154], ["N", 0.6667, 0.8333, 0.4154], ["N", 0.5, 0.0, 0.4154], ["N", 0.6667, 0.3333, 0.4154], ["N", 0.8333, 0.6667, 0.4154], ["N", 0.8333, 0.1667, 0.4154], ["Ga", 0.0, 0.5, 0.374], ["Ga", 0.1667, 0.8333, 0.374], ["Ga", 0.0, 0.0, 0.374], ["Ga", 0.1667, 0.3333, 0.374], ["Ga", 0.3333, 0.6667, 0.374], ["Ga", 0.3333, 0.1667, 0.374], ["Ga", 0.5, 0.5, 0.374], ["Ga", 0.6667, 0.8333, 0.374], ["Ga", 0.5, 0.0, 0.374], ["Ga", 0.6667, 0.3333, 0.374], ["Ga", 0.8333, 0.6667, 0.374], ["Ga", 0.8333, 0.1667, 0.374], ["N", 0.1667, 0.6667, 0.3605], ["N", 0.3333, 1.0, 0.3605], ["N", 0.1667, 0.1667, 0.3605], ["N", 0.3333, 0.5, 0.3605], ["N", 0.5, 0.8333, 0.3605], ["N", 0.5, 0.3333, 0.3605], ["N", 0.6667, 0.6667, 0.3605], ["N", 0.8333, 1.0, 0.3605], ["N", 0.6667, 0.1667, 0.3605], ["N", 0.8333, 0.5, 0.3605], ["N", 0.0, 0.8333, 0.3605], ["N", 1.0, 0.3333, 0.3605], ["H", 0.3333, 1.0, 0.3389], ["H", 0.1667, 0.1667, 0.3389], ["H", 0.3333, 0.5, 0.3389], ["H", 0.5, 0.8333, 0.3389], ["H", 0.6667, 0.6667, 0.3389], ["H", 0.6667, 0.1667, 0.3389], ["H", 0.8333, 0.5, 0.3389], ["H", 0.0, 0.8333, 0.3389], ["H", 1.0, 0.3333, 0.3389], ["Ga", 1.0, 0.5022, 0.9988], ["Ga", 0.1777, 0.8358, 0.9976], ["Ga", 0.9971, 0.9966, 0.0013], ["Ga", 0.1685, 0.3322, 0.0022], ["Ga", 0.3312, 0.6664, 0.9987], ["Ga", 0.3274, 0.1607, 0.0003], ["Ga", 0.502, 0.5013, 0.0009], ["Ga", 0.6647, 0.8358, 0.0037], ["Ga", 0.5016, 0.0154, 0.9988], ["Ga", 0.6715, 0.3345, 0.002], ["Ga", 0.8336, 0.6664, 0.0023], ["Ga", 0.8332, 0.1635, 0.9983], ["N", 0.1664, 0.6655, 0.013], ["N", 0.3334, 0.0014, 0.015], ["N", 0.1632, 0.164, 0.0149], ["N", 0.3357, 0.502, 0.0139], ["N", 0.4957, 0.839, 0.0118], ["N", 0.4978, 0.3315, 0.0123], ["N", 0.6658, 0.6665, 0.015], ["N", 0.8339, 0.0012, 0.0149], ["N", 0.6733, 0.1688, 0.0142], ["N", 0.8372, 0.5029, 0.0151], ["N", 0.0056, 0.8329, 0.0122], ["N", 0.9995, 0.3335, 0.0118], ["Ga", 0.1665, 0.6668, 0.0542], ["Ga", 0.3332, 0.9997, 0.0552], ["Ga", 0.1665, 0.166, 0.0555], ["Ga", 0.3339, 0.501, 0.0551], ["Ga", 0.498, 0.8344, 0.0543], ["Ga", 0.4992, 0.3325, 0.0546], ["Ga", 0.6666, 0.6662, 0.0559], ["Ga", 0.8342, 0.0013, 0.0556], ["Ga", 0.6675, 0.166, 0.055], ["Ga", 0.8346, 0.5004, 0.0556], ["Ga", 0.0022, 0.8337, 0.0544], ["Ga", 0.999, 0.3333, 0.0542], ["N", 0.0, 0.5, 0.0685], ["N", 0.1667, 0.8333, 0.0685], ["N", 0.0, 0.0, 0.0685], ["N", 0.1667, 0.3333, 0.0685], ["N", 0.3333, 0.6667, 0.0685], ["N", 0.3333, 0.1667, 0.0685], ["N", 0.5, 0.5, 0.0685], ["N", 0.6667, 0.8333, 0.0685], ["N", 0.5, 0.0, 0.0685], ["N", 0.6667, 0.3333, 0.0685], ["N", 0.8333, 0.6667, 0.0685], ["N", 0.8333, 0.1667, 0.0685], ["Ga", 0.0, 0.5, 0.11], ["Ga", 0.1667, 0.8333, 0.11], ["Ga", 0.0, 0.0, 0.11], ["Ga", 0.1667, 0.3333, 0.11], ["Ga", 0.3333, 0.6667, 0.11], ["Ga", 0.3333, 0.1667, 0.11], ["Ga", 0.5, 0.5, 0.11], ["Ga", 0.6667, 0.8333, 0.11], ["Ga", 0.5, 0.0, 0.11], ["Ga", 0.6667, 0.3333, 0.11], ["Ga", 0.8333, 0.6667, 0.11], ["Ga", 0.8333, 0.1667, 0.11], ["N", 0.1667, 0.6667, 0.1235], ["N", 0.3333, 1.0, 0.1235], ["N", 0.1667, 0.1667, 0.1235], ["N", 0.3333, 0.5, 0.1235], ["N", 0.5, 0.8333, 0.1235], ["N", 0.5, 0.3333, 0.1235], ["N", 0.6667, 0.6667, 0.1235], ["N", 0.8333, 1.0, 0.1235], ["N", 0.6667, 0.1667, 0.1235], ["N", 0.8333, 0.5, 0.1235], ["N", 0.0, 0.8333, 0.1235], ["N", 1.0, 0.3333, 0.1235], ["Ga", 0.1667, 0.6667, 0.1649], ["Ga", 0.3333, 1.0, 0.1649], ["Ga", 0.1667, 0.1667, 0.1649], ["Ga", 0.3333, 0.5, 0.1649], ["Ga", 0.5, 0.8333, 0.1649], ["Ga", 0.5, 0.3333, 0.1649], ["Ga", 0.6667, 0.6667, 0.1649], ["Ga", 0.8333, 1.0, 0.1649], ["Ga", 0.6667, 0.1667, 0.1649], ["Ga", 0.8333, 0.5, 0.1649], ["Ga", 0.0, 0.8333, 0.1649], ["Ga", 1.0, 0.3333, 0.1649], ["N", 0.0, 0.5, 0.1785], ["N", 0.1667, 0.8333, 0.1785], ["N", 0.0, 0.0, 0.1785], ["N", 0.1667, 0.3333, 0.1785], ["N", 0.3333, 0.6667, 0.1785], ["N", 0.3333, 0.1667, 0.1785], ["N", 0.5, 0.5, 0.1785], ["N", 0.6667, 0.8333, 0.1785], ["N", 0.5, 0.0, 0.1785], ["N", 0.6667, 0.3333, 0.1785], ["N", 0.8333, 0.6667, 0.1785], ["N", 0.8333, 0.1667, 0.1785], ["Ga", 0.0, 0.5, 0.2199], ["Ga", 0.1667, 0.8333, 0.2199], ["Ga", 0.0, 0.0, 0.2199], ["Ga", 0.1667, 0.3333, 0.2199], ["Ga", 0.3333, 0.6667, 0.2199], ["Ga", 0.3333, 0.1667, 0.2199], ["Ga", 0.5, 0.5, 0.2199], ["Ga", 0.6667, 0.8333, 0.2199], ["Ga", 0.5, 0.0, 0.2199], ["Ga", 0.6667, 0.3333, 0.2199], ["Ga", 0.8333, 0.6667, 0.2199], ["Ga", 0.8333, 0.1667, 0.2199], ["N", 0.1667, 0.6667, 0.2335], ["N", 0.3333, 1.0, 0.2335], ["N", 0.1667, 0.1667, 0.2335], ["N", 0.3333, 0.5, 0.2335], ["N", 0.5, 0.8333, 0.2335], ["N", 0.5, 0.3333, 0.2335], ["N", 0.6667, 0.6667, 0.2335], ["N", 0.8333, 1.0, 0.2335], ["N", 0.6667, 0.1667, 0.2335], ["N", 0.8333, 0.5, 0.2335], ["N", 0.0, 0.8333, 0.2335], ["N", 1.0, 0.3333, 0.2335], ["H", 0.3333, 1.0, 0.255], ["H", 0.1667, 0.1667, 0.255], ["H", 0.3333, 0.5, 0.255], ["H", 0.5, 0.8333, 0.255], ["H", 0.6667, 0.6667, 0.255], ["H", 0.6667, 0.1667, 0.255], ["H", 0.8333, 0.5, 0.255], ["H", 0.0, 0.8333, 0.255], ["H", 1.0, 0.3333, 0.255], ["Al", 0.487, 0.1095, 0.8936], ["O", 0.5284, 0.7254, 0.6823], ["O", 0.795, 0.203, 0.842], ["O", 0.5789, 0.9769, 0.8239], ["O", 0.4519, 0.9949, 0.6356], ["Al", 0.0513, 0.5235, 0.9249], ["O", 0.1387, 0.8111, 0.6309], ["O", 0.1623, 0.5887, 0.7735], ["O", 0.3538, 0.3305, 0.8224], ["O", 0.2903, 0.9577, 0.6756], ["Zn", 0.8957, 0.9617, 0.8044], ["Al", 0.3393, 0.6032, 0.8928], ["Al", 0.1685, 0.5235, 0.7386], ["O", 0.9456, 0.0756, 0.7331], ["O", 0.2564, 0.2094, 0.7625], ["O", 0.164, 0.3235, 0.6318], ["O", 0.8749, 0.8264, 0.6732], ["O", 0.9855, 0.519, 0.9599], ["Al", 0.3177, 0.7029, 0.7938], ["O", 0.7747, 0.0206, 0.6843], ["Al", 0.3472, 0.0282, 0.9439], ["O", 0.7679, 0.488, 0.7158], ["O", 0.4347, 0.1921, 0.9204], ["O", 0.2867, 0.4457, 0.9121], ["O", 0.8747, 0.148, 0.6327], ["O", 0.6436, 0.3715, 0.632], ["O", 0.444, 0.8519, 0.7732], ["Al", 0.5977, 0.263, 0.938], ["O", 0.0003, 0.3502, 0.6798], ["O", 0.2106, 0.6897, 0.6763], ["Al", 0.9193, 0.1862, 0.7017], ["Zn", 0.2125, 0.1563, 0.8054], ["O", 0.9566, 0.8972, 0.7701], ["O", 0.6975, 0.4353, 0.9177], ["Al", 0.7264, 0.6922, 0.8488], ["O", 0.3304, 0.1702, 0.6353], ["Zn", 0.5967, 0.1382, 0.7154], ["O", 0.8751, 0.8162, 0.8295], ["O", 0.9878, 0.4204, 0.8156], ["Zn", 0.8754, 0.2198, 0.802], ["O", 0.965, 0.6207, 0.9157], ["Al", 0.8515, 0.9809, 0.653], ["O", 0.3104, 0.6225, 0.9602], ["O", 0.0904, 0.7786, 0.8559], ["O", 0.9796, 0.3374, 0.9182], ["Al", 0.3844, 0.8239, 0.7378], ["Al", 0.7304, 0.4244, 0.8817], ["Zn", 0.3358, 0.7789, 0.9323], ["Al", 0.0426, 0.5396, 0.6751], ["O", 0.2351, 0.8396, 0.7394], ["O", 0.2976, 0.7769, 0.8249], ["O", 0.0115, 0.473, 0.6346], ["Al", 0.952, 0.3571, 0.8508], ["O", 0.2615, 0.109, 0.963], ["Al", 0.8217, 0.9602, 0.9443], ["O", 0.3782, 0.9498, 0.9136], ["O", 0.8209, 0.1231, 0.9596], ["Al", 0.0262, 0.8097, 0.8222], ["O", 0.662, 0.179, 0.9148], ["O", 0.5058, 0.1054, 0.9649], ["Al", 0.5307, 0.3765, 0.8151], ["O", 0.8011, 0.6476, 0.9632], ["Al", 0.6548, 0.2872, 0.7762], ["O", 0.4123, 0.6242, 0.804], ["Al", 0.9737, 0.7867, 0.6464], ["Zn", 0.0648, 0.813, 0.7581], ["O", 0.6836, 0.8543, 0.633], ["Al", 0.6097, 0.9744, 0.7877], ["Zn", 0.4907, 0.7891, 0.8399], ["O", 0.7943, 0.6075, 0.87], ["O", 0.9926, 0.968, 0.6314], ["O", 0.7529, 0.7804, 0.9197], ["O", 0.3445, 0.6464, 0.7308], ["Al", 0.8395, 0.6608, 0.6958], ["O", 0.5867, 0.5403, 0.8326], ["Al", 0.9714, 0.6467, 0.8788], ["Al", 0.0891, 0.199, 0.7571], ["O", 0.0293, 0.1207, 0.679], ["O", 0.5289, 0.9389, 0.7169], ["O", 0.0072, 0.6939, 0.7953], ["Al", 0.4197, 0.1116, 0.6584], ["Zn", 0.1628, 0.8075, 0.7016], ["O", 0.697, 0.8011, 0.7268], ["Al", 0.1422, 0.1508, 0.9477], ["O", 0.9839, 0.0081, 0.9617], ["O", 0.7029, 0.153, 0.7787], ["Al", 0.4047, 0.5098, 0.8298], ["O", 0.6623, 0.5513, 0.6789], ["Al", 0.2734, 0.9019, 0.8422], ["O", 0.5252, 0.5608, 0.6311], ["Al", 0.6694, 0.6767, 0.9489], ["Zn", 0.9964, 0.9637, 0.7031], ["Al", 0.4356, 0.3079, 0.7519], ["O", 0.0236, 0.1621, 0.7935], ["O", 0.9549, 0.643, 0.6717], ["O", 0.7355, 0.9262, 0.7809], ["O", 0.5914, 0.2554, 0.8135], ["Al", 0.5194, 0.7101, 0.6459], ["O", 0.2477, 0.8565, 0.9615], ["Zn", 0.1637, 0.1611, 0.6492], ["Al", 0.3324, 0.4829, 0.9481], ["O", 0.4715, 0.4184, 0.7217], ["Al", 0.6099, 0.1447, 0.84], ["O", 0.6047, 0.2632, 0.8685], ["O", 0.7128, 0.3688, 0.9647], ["O", 0.9795, 0.7922, 0.7187], ["O", 0.2035, 0.3226, 0.9636], ["Al", 0.9943, 0.5319, 0.7894], ["O", 0.7764, 0.013, 0.9113], ["O", 0.2003, 0.6256, 0.9048], ["O", 0.0363, 0.5327, 0.7181], ["O", 0.9064, 0.4637, 0.8712], ["O", 0.3722, 0.7195, 0.6323], ["Al", 0.01, 0.3156, 0.6441], ["O", 0.8435, 0.424, 0.7675], ["O", 0.5594, 0.4015, 0.7787], ["Al", 0.6365, 0.8788, 0.7017], ["O", 0.8044, 0.2414, 0.7187], ["O", 0.1868, 0.9749, 0.8196], ["O", 0.4856, 0.7456, 0.9088], ["Al", 0.8329, 0.5283, 0.9441], ["Al", 0.8645, 0.415, 0.7298], ["O", 0.0843, 0.3373, 0.8654], ["O", 0.5312, 0.2299, 0.6852], ["O", 0.4272, 0.0272, 0.8588], ["Al", 0.8124, 0.1792, 0.9245], ["Al", 0.665, 0.5305, 0.6425], ["O", 0.683, 0.8282, 0.9654], ["O", 0.6598, 0.7962, 0.8619], ["Al", 0.2935, 0.826, 0.6507], ["O", 0.097, 0.1575, 0.9137], ["O", 0.5395, 0.2247, 0.7451], ["Al", 0.6624, 0.8383, 0.8977], ["Zn", 0.4821, 0.5988, 0.7159], ["O", 0.5053, 0.5294, 0.9598], ["O", 0.1102, 0.3464, 0.7401], ["Al", 0.5959, 0.3981, 0.7007], ["Al", 0.1129, 0.3069, 0.8995], ["O", 0.3781, 0.5924, 0.8583], ["Al", 0.8233, 0.9078, 0.7515], ["O", 0.8223, 0.6665, 0.6273]]}, "structure_after_r2scan": {"lattice_angstrom": [[9.567, 5.524, 0.0], [-9.567, 5.524, 0.0], [0.0, 0.0, 47.242]], "sites_fractional": [["Ga", 0.0019, 0.4995, 0.5959], ["Ga", 0.1641, 0.8327, 0.5923], ["Ga", 0.0003, 0.9965, 0.5924], ["Ga", 0.1688, 0.3328, 0.593], ["Ga", 0.3364, 0.6726, 0.5939], ["Ga", 0.3354, 0.1679, 0.5954], ["Ga", 0.4987, 0.5046, 0.5925], ["Ga", 0.6725, 0.8373, 0.5932], ["Ga", 0.4969, 0.9998, 0.5968], ["Ga", 0.6663, 0.3379, 0.5952], ["Ga", 0.8322, 0.665, 0.5889], ["Ga", 0.8349, 0.1613, 0.5945], ["N", 0.1673, 0.6656, 0.5807], ["N", 0.3333, 0.0011, 0.5807], ["N", 0.1686, 0.1651, 0.5806], ["N", 0.3321, 0.5035, 0.5805], ["N", 0.5047, 0.8394, 0.5806], ["N", 0.4971, 0.3353, 0.5803], ["N", 0.6654, 0.6689, 0.5784], ["N", 0.8362, 0.9997, 0.5792], ["N", 0.6668, 0.167, 0.5832], ["N", 0.8368, 0.4975, 0.5799], ["N", 0.0005, 0.8325, 0.5783], ["N", 0.9994, 0.3318, 0.5807], ["Ga", 0.1663, 0.6657, 0.5393], ["Ga", 0.334, 0.0008, 0.5394], ["Ga", 0.1676, 0.1665, 0.5392], ["Ga", 0.3331, 0.5008, 0.539], ["Ga", 0.5008, 0.835, 0.5394], ["Ga", 0.4993, 0.3332, 0.5392], ["Ga", 0.6659, 0.6673, 0.5379], ["Ga", 0.8335, 0.0, 0.5385], ["Ga", 0.6663, 0.1664, 0.5404], ["Ga", 0.8341, 0.4983, 0.5389], ["Ga", 0.0007, 0.8339, 0.5378], ["Ga", 0.9996, 0.3333, 0.5394], ["N", 0.0, 0.5, 0.5254], ["N", 0.1667, 0.8333, 0.5254], ["N", 0.0, 0.0, 0.5254], ["N", 0.1667, 0.3333, 0.5254], ["N", 0.3333, 0.6667, 0.5254], ["N", 0.3333, 0.1667, 0.5254], ["N", 0.5, 0.5, 0.5254], ["N", 0.6667, 0.8333, 0.5254], ["N", 0.5, 0.0, 0.5254], ["N", 0.6667, 0.3333, 0.5254], ["N", 0.8333, 0.6667, 0.5254], ["N", 0.8333, 0.1667, 0.5254], ["Ga", 0.0, 0.5, 0.484], ["Ga", 0.1667, 0.8333, 0.484], ["Ga", 0.0, 0.0, 0.484], ["Ga", 0.1667, 0.3333, 0.484], ["Ga", 0.3333, 0.6667, 0.484], ["Ga", 0.3333, 0.1667, 0.484], ["Ga", 0.5, 0.5, 0.484], ["Ga", 0.6667, 0.8333, 0.484], ["Ga", 0.5, 0.0, 0.484], ["Ga", 0.6667, 0.3333, 0.484], ["Ga", 0.8333, 0.6667, 0.484], ["Ga", 0.8333, 0.1667, 0.484], ["N", 0.1667, 0.6667, 0.4704], ["N", 0.3333, 1.0, 0.4704], ["N", 0.1667, 0.1667, 0.4704], ["N", 0.3333, 0.5, 0.4704], ["N", 0.5, 0.8333, 0.4704], ["N", 0.5, 0.3333, 0.4704], ["N", 0.6667, 0.6667, 0.4704], ["N", 0.8333, 1.0, 0.4704], ["N", 0.6667, 0.1667, 0.4704], ["N", 0.8333, 0.5, 0.4704], ["N", 0.0, 0.8333, 0.4704], ["N", 1.0, 0.3333, 0.4704], ["Ga", 0.1667, 0.6667, 0.429], ["Ga", 0.3333, 1.0, 0.429], ["Ga", 0.1667, 0.1667, 0.429], ["Ga", 0.3333, 0.5, 0.429], ["Ga", 0.5, 0.8333, 0.429], ["Ga", 0.5, 0.3333, 0.429], ["Ga", 0.6667, 0.6667, 0.429], ["Ga", 0.8333, 1.0, 0.429], ["Ga", 0.6667, 0.1667, 0.429], ["Ga", 0.8333, 0.5, 0.429], ["Ga", 0.0, 0.8333, 0.429], ["Ga", 1.0, 0.3333, 0.429], ["N", 0.0, 0.5, 0.4154], ["N", 0.1667, 0.8333, 0.4154], ["N", 0.0, 0.0, 0.4154], ["N", 0.1667, 0.3333, 0.4154], ["N", 0.3333, 0.6667, 0.4154], ["N", 0.3333, 0.1667, 0.4154], ["N", 0.5, 0.5, 0.4154], ["N", 0.6667, 0.8333, 0.4154], ["N", 0.5, 0.0, 0.4154], ["N", 0.6667, 0.3333, 0.4154], ["N", 0.8333, 0.6667, 0.4154], ["N", 0.8333, 0.1667, 0.4154], ["Ga", 0.0, 0.5, 0.374], ["Ga", 0.1667, 0.8333, 0.374], ["Ga", 0.0, 0.0, 0.374], ["Ga", 0.1667, 0.3333, 0.374], ["Ga", 0.3333, 0.6667, 0.374], ["Ga", 0.3333, 0.1667, 0.374], ["Ga", 0.5, 0.5, 0.374], ["Ga", 0.6667, 0.8333, 0.374], ["Ga", 0.5, 0.0, 0.374], ["Ga", 0.6667, 0.3333, 0.374], ["Ga", 0.8333, 0.6667, 0.374], ["Ga", 0.8333, 0.1667, 0.374], ["N", 0.1667, 0.6667, 0.3605], ["N", 0.3333, 1.0, 0.3605], ["N", 0.1667, 0.1667, 0.3605], ["N", 0.3333, 0.5, 0.3605], ["N", 0.5, 0.8333, 0.3605], ["N", 0.5, 0.3333, 0.3605], ["N", 0.6667, 0.6667, 0.3605], ["N", 0.8333, 1.0, 0.3605], ["N", 0.6667, 0.1667, 0.3605], ["N", 0.8333, 0.5, 0.3605], ["N", 0.0, 0.8333, 0.3605], ["N", 1.0, 0.3333, 0.3605], ["H", 0.3333, 1.0, 0.3389], ["H", 0.1667, 0.1667, 0.3389], ["H", 0.3333, 0.5, 0.3389], ["H", 0.5, 0.8333, 0.3389], ["H", 0.6667, 0.6667, 0.3389], ["H", 0.6667, 0.1667, 0.3389], ["H", 0.8333, 0.5, 0.3389], ["H", 0.0, 0.8333, 0.3389], ["H", 1.0, 0.3333, 0.3389], ["Ga", 0.9987, 0.5013, 0.9987], ["Ga", 0.1767, 0.835, 0.9977], ["Ga", 0.9962, 0.9961, 0.0011], ["Ga", 0.1675, 0.3316, 0.0021], ["Ga", 0.3299, 0.6656, 0.9986], ["Ga", 0.3261, 0.1595, 0.0003], ["Ga", 0.5008, 0.5006, 0.0009], ["Ga", 0.6639, 0.8351, 0.0036], ["Ga", 0.5004, 0.0146, 0.9988], ["Ga", 0.6705, 0.3336, 0.0018], ["Ga", 0.8326, 0.6654, 0.0022], ["Ga", 0.8318, 0.1622, 0.9982], ["N", 0.1654, 0.6646, 0.013], ["N", 0.3325, 0.0009, 0.015], ["N", 0.1623, 0.1634, 0.0147], ["N", 0.3348, 0.5012, 0.0139], ["N", 0.4949, 0.8383, 0.0118], ["N", 0.497, 0.3308, 0.0122], ["N", 0.6649, 0.6657, 0.0149], ["N", 0.8331, 0.0004, 0.0149], ["N", 0.6724, 0.1681, 0.0142], ["N", 0.8362, 0.5021, 0.015], ["N", 0.0044, 0.8323, 0.0122], ["N", 0.9986, 0.3326, 0.0117], ["Ga", 0.1663, 0.6667, 0.0542], ["Ga", 0.3331, 0.9997, 0.0552], ["Ga", 0.1664, 0.166, 0.0554], ["Ga", 0.3338, 0.5009, 0.0551], ["Ga", 0.4978, 0.8344, 0.0542], ["Ga", 0.4991, 0.3325, 0.0545], ["Ga", 0.6665, 0.6661, 0.0558], ["Ga", 0.8341, 0.0013, 0.0555], ["Ga", 0.6675, 0.166, 0.0549], ["Ga", 0.8345, 0.5004, 0.0555], ["Ga", 0.002, 0.8336, 0.0543], ["Ga", 0.9988, 0.3332, 0.0541], ["N", 0.0, 0.5, 0.0685], ["N", 0.1667, 0.8333, 0.0685], ["N", 0.0, 0.0, 0.0685], ["N", 0.1667, 0.3333, 0.0685], ["N", 0.3333, 0.6667, 0.0685], ["N", 0.3333, 0.1667, 0.0685], ["N", 0.5, 0.5, 0.0685], ["N", 0.6667, 0.8333, 0.0685], ["N", 0.5, 0.0, 0.0685], ["N", 0.6667, 0.3333, 0.0685], ["N", 0.8333, 0.6667, 0.0685], ["N", 0.8333, 0.1667, 0.0685], ["Ga", 0.0, 0.5, 0.11], ["Ga", 0.1667, 0.8333, 0.11], ["Ga", 0.0, 0.0, 0.11], ["Ga", 0.1667, 0.3333, 0.11], ["Ga", 0.3333, 0.6667, 0.11], ["Ga", 0.3333, 0.1667, 0.11], ["Ga", 0.5, 0.5, 0.11], ["Ga", 0.6667, 0.8333, 0.11], ["Ga", 0.5, 0.0, 0.11], ["Ga", 0.6667, 0.3333, 0.11], ["Ga", 0.8333, 0.6667, 0.11], ["Ga", 0.8333, 0.1667, 0.11], ["N", 0.1667, 0.6667, 0.1235], ["N", 0.3333, 1.0, 0.1235], ["N", 0.1667, 0.1667, 0.1235], ["N", 0.3333, 0.5, 0.1235], ["N", 0.5, 0.8333, 0.1235], ["N", 0.5, 0.3333, 0.1235], ["N", 0.6667, 0.6667, 0.1235], ["N", 0.8333, 1.0, 0.1235], ["N", 0.6667, 0.1667, 0.1235], ["N", 0.8333, 0.5, 0.1235], ["N", 0.0, 0.8333, 0.1235], ["N", 1.0, 0.3333, 0.1235], ["Ga", 0.1667, 0.6667, 0.1649], ["Ga", 0.3333, 1.0, 0.1649], ["Ga", 0.1667, 0.1667, 0.1649], ["Ga", 0.3333, 0.5, 0.1649], ["Ga", 0.5, 0.8333, 0.1649], ["Ga", 0.5, 0.3333, 0.1649], ["Ga", 0.6667, 0.6667, 0.1649], ["Ga", 0.8333, 1.0, 0.1649], ["Ga", 0.6667, 0.1667, 0.1649], ["Ga", 0.8333, 0.5, 0.1649], ["Ga", 0.0, 0.8333, 0.1649], ["Ga", 1.0, 0.3333, 0.1649], ["N", 0.0, 0.5, 0.1785], ["N", 0.1667, 0.8333, 0.1785], ["N", 0.0, 0.0, 0.1785], ["N", 0.1667, 0.3333, 0.1785], ["N", 0.3333, 0.6667, 0.1785], ["N", 0.3333, 0.1667, 0.1785], ["N", 0.5, 0.5, 0.1785], ["N", 0.6667, 0.8333, 0.1785], ["N", 0.5, 0.0, 0.1785], ["N", 0.6667, 0.3333, 0.1785], ["N", 0.8333, 0.6667, 0.1785], ["N", 0.8333, 0.1667, 0.1785], ["Ga", 0.0, 0.5, 0.2199], ["Ga", 0.1667, 0.8333, 0.2199], ["Ga", 0.0, 0.0, 0.2199], ["Ga", 0.1667, 0.3333, 0.2199], ["Ga", 0.3333, 0.6667, 0.2199], ["Ga", 0.3333, 0.1667, 0.2199], ["Ga", 0.5, 0.5, 0.2199], ["Ga", 0.6667, 0.8333, 0.2199], ["Ga", 0.5, 0.0, 0.2199], ["Ga", 0.6667, 0.3333, 0.2199], ["Ga", 0.8333, 0.6667, 0.2199], ["Ga", 0.8333, 0.1667, 0.2199], ["N", 0.1667, 0.6667, 0.2335], ["N", 0.3333, 1.0, 0.2335], ["N", 0.1667, 0.1667, 0.2335], ["N", 0.3333, 0.5, 0.2335], ["N", 0.5, 0.8333, 0.2335], ["N", 0.5, 0.3333, 0.2335], ["N", 0.6667, 0.6667, 0.2335], ["N", 0.8333, 1.0, 0.2335], ["N", 0.6667, 0.1667, 0.2335], ["N", 0.8333, 0.5, 0.2335], ["N", 0.0, 0.8333, 0.2335], ["N", 1.0, 0.3333, 0.2335], ["H", 0.3333, 1.0, 0.255], ["H", 0.1667, 0.1667, 0.255], ["H", 0.3333, 0.5, 0.255], ["H", 0.5, 0.8333, 0.255], ["H", 0.6667, 0.6667, 0.255], ["H", 0.6667, 0.1667, 0.255], ["H", 0.8333, 0.5, 0.255], ["H", 0.0, 0.8333, 0.255], ["H", 1.0, 0.3333, 0.255], ["Al", 0.4832, 0.1068, 0.8932], ["O", 0.5284, 0.7213, 0.6825], ["O", 0.792, 0.1974, 0.8424], ["O", 0.576, 0.9719, 0.8242], ["O", 0.4506, 0.9912, 0.6354], ["Al", 0.0487, 0.5204, 0.9248], ["O", 0.1377, 0.8076, 0.6311], ["O", 0.1597, 0.5821, 0.7736], ["O", 0.3514, 0.3249, 0.8225], ["O", 0.2915, 0.9529, 0.6759], ["Zn", 0.8943, 0.9575, 0.8047], ["Al", 0.3376, 0.6006, 0.8926], ["Al", 0.1668, 0.5175, 0.7387], ["O", 0.9432, 0.0694, 0.7332], ["O", 0.2547, 0.2046, 0.7625], ["O", 0.1624, 0.3185, 0.6319], ["O", 0.8744, 0.8215, 0.6733], ["O", 0.9836, 0.5172, 0.9598], ["Al", 0.3145, 0.6963, 0.7939], ["O", 0.7737, 0.0152, 0.6844], ["Al", 0.3459, 0.027, 0.9439], ["O", 0.7669, 0.4825, 0.7159], ["O", 0.4333, 0.1904, 0.9203], ["O", 0.2859, 0.4434, 0.912], ["O", 0.8745, 0.1442, 0.6327], ["O", 0.6439, 0.3696, 0.6318], ["O", 0.4419, 0.8449, 0.7735], ["Al", 0.5968, 0.2609, 0.9378], ["O", 0.9997, 0.3452, 0.6799], ["O", 0.2095, 0.6848, 0.6764], ["Al", 0.9185, 0.1812, 0.7021], ["Zn", 0.2105, 0.1508, 0.8054], ["O", 0.9554, 0.8926, 0.7702], ["O", 0.6948, 0.4325, 0.9176], ["Al", 0.7236, 0.6875, 0.8485], ["O", 0.3292, 0.1652, 0.6354], ["Zn", 0.5952, 0.1327, 0.7155], ["O", 0.8725, 0.8111, 0.8294], ["O", 0.9837, 0.4148, 0.8158], ["Zn", 0.8724, 0.2145, 0.8021], ["O", 0.9623, 0.6169, 0.9155], ["Al", 0.8517, 0.9768, 0.6533], ["O", 0.3098, 0.6217, 0.9602], ["O", 0.0878, 0.7737, 0.8558], ["O", 0.9784, 0.334, 0.9184], ["Al", 0.3833, 0.8181, 0.7381], ["Al", 0.7266, 0.4206, 0.8815], ["Zn", 0.3335, 0.7775, 0.9322], ["Al", 0.0418, 0.5345, 0.6755], ["O", 0.2345, 0.8347, 0.7398], ["O", 0.2947, 0.771, 0.8249], ["O", 0.0109, 0.4685, 0.6346], ["Al", 0.9484, 0.352, 0.851], ["O", 0.2601, 0.1079, 0.963], ["Al", 0.8198, 0.9578, 0.9442], ["O", 0.3753, 0.9478, 0.9135], ["O", 0.8183, 0.1201, 0.9595], ["Al", 0.0236, 0.8047, 0.822], ["O", 0.6596, 0.1753, 0.9148], ["O", 0.5039, 0.1039, 0.965], ["Al", 0.5284, 0.3715, 0.815], ["O", 0.7989, 0.6447, 0.9632], ["Al", 0.6527, 0.2818, 0.7763], ["O", 0.4087, 0.6173, 0.804], ["Al", 0.9728, 0.782, 0.6468], ["Zn", 0.0632, 0.8079, 0.7583], ["O", 0.6835, 0.8512, 0.6331], ["Al", 0.6071, 0.9684, 0.788], ["Zn", 0.4872, 0.7839, 0.84], ["O", 0.7911, 0.6031, 0.8699], ["O", 0.9914, 0.964, 0.6314], ["O", 0.7507, 0.7771, 0.9196], ["O", 0.343, 0.6404, 0.7308], ["Al", 0.8394, 0.6549, 0.696], ["O", 0.584, 0.5355, 0.8324], ["Al", 0.9678, 0.6421, 0.8784], ["Al", 0.0873, 0.1937, 0.7572], ["O", 0.0276, 0.115, 0.6791], ["O", 0.5278, 0.9334, 0.7171], ["O", 0.0049, 0.6882, 0.7953], ["Al", 0.4187, 0.1064, 0.6586], ["Zn", 0.1627, 0.8033, 0.702], ["O", 0.6955, 0.7957, 0.727], ["Al", 0.1411, 0.1496, 0.9475], ["O", 0.9825, 0.0074, 0.9616], ["O", 0.7001, 0.1468, 0.7789], ["Al", 0.4019, 0.5039, 0.8298], ["O", 0.6623, 0.5471, 0.6791], ["Al", 0.2703, 0.8966, 0.842], ["O", 0.5254, 0.5582, 0.6312], ["Al", 0.6679, 0.6744, 0.9488], ["Zn", 0.9913, 0.9572, 0.7037], ["Al", 0.4344, 0.303, 0.7519], ["O", 0.0214, 0.1573, 0.7935], ["O", 0.9522, 0.6358, 0.6715], ["O", 0.7332, 0.9204, 0.7814], ["O", 0.5903, 0.2511, 0.8135], ["Al", 0.5196, 0.7072, 0.6462], ["O", 0.2463, 0.8556, 0.9616], ["Zn", 0.1629, 0.1565, 0.6496], ["Al", 0.3307, 0.482, 0.9479], ["O", 0.4707, 0.4139, 0.7217], ["Al", 0.6072, 0.1397, 0.84], ["O", 0.6008, 0.2591, 0.8686], ["O", 0.712, 0.3661, 0.9645], ["O", 0.9796, 0.7868, 0.7187], ["O", 0.202, 0.3216, 0.9634], ["Al", 0.992, 0.5263, 0.7895], ["O", 0.7754, 0.0099, 0.9111], ["O", 0.1986, 0.6221, 0.9049], ["O", 0.0348, 0.5272, 0.7181], ["O", 0.9025, 0.4588, 0.8712], ["O", 0.3723, 0.7167, 0.6325], ["Al", 0.0091, 0.3115, 0.6443], ["O", 0.8415, 0.4182, 0.7675], ["O", 0.5578, 0.3962, 0.7787], ["Al", 0.6357, 0.874, 0.702], ["O", 0.8031, 0.2359, 0.7186], ["O", 0.1843, 0.9693, 0.8194], ["O", 0.4837, 0.7439, 0.9085], ["Al", 0.8306, 0.5258, 0.9438], ["Al", 0.8631, 0.409, 0.7299], ["O", 0.0815, 0.3334, 0.8654], ["O", 0.531, 0.2256, 0.6851], ["O", 0.4238, 0.0218, 0.8588], ["Al", 0.8103, 0.176, 0.9243], ["Al", 0.6649, 0.5277, 0.6427], ["O", 0.6827, 0.8261, 0.9655], ["O", 0.658, 0.7919, 0.8618], ["Al", 0.2924, 0.8214, 0.651], ["O", 0.0978, 0.1557, 0.9134], ["O", 0.5385, 0.2201, 0.745], ["Al", 0.6609, 0.8351, 0.8975], ["Zn", 0.4834, 0.5954, 0.7163], ["O", 0.5035, 0.5283, 0.9598], ["O", 0.1066, 0.3399, 0.7398], ["Al", 0.5951, 0.3934, 0.7008], ["Al", 0.1116, 0.3046, 0.8994], ["O", 0.3757, 0.5875, 0.8583], ["Al", 0.8207, 0.9017, 0.752], ["O", 0.8216, 0.6637, 0.6274]]}, "definitions": "The barrier for holes is the channel's valence edge less the insulator's, and that for electrons is the insulator's conduction edge less the channel's. By our own rule, the glass's valence edge passes over one filled level for every 20 anions, which in oxides usually puts it 0.2 to 0.7 eV under the highest, and with nitrogen can put it further. Its conduction edge passes over up to as many empty levels that are spread over fewer than ten atoms.", "run_times": ["r²SCAN and HSE06 on the channel's crystal (4 atoms): 11 s on 16 vCPUs (Intel Xeon).", "melt, quench and vibrations of the glass with PET-MAD, 6 runs (132 atoms): 2,350 to 3,470 s each on 4 vCPUs (AMD EPYC).", "r²SCAN relaxation of the glass in the DFT code, 6 runs (132 atoms): 108 to 522 s each on 16 vCPUs (AMD EPYC, Intel Xeon).", "levels of the glass in the DFT code, once with HSE06 and twice with dielectric-dependent PBE0, 6 runs (132 atoms): 245 to 534 s each on 16 vCPUs (AMD EPYC, Intel Xeon).", "melt and quench of the insulator on the channel with PET-MAD, 10 runs (309 atoms): 706 to 2,311 s each on 16 vCPUs (AMD EPYC, Intel Xeon).", "r²SCAN relaxation of the stack in the DFT code, 10 runs (399 atoms): 346 to 827 s each on 16 vCPUs (AMD EPYC, Intel Xeon)."]}